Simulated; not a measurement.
{"formula": "Tm(SeO3)Cl", "space_group": "Pnma", "property": "orbital make-up of the electronic states", "method": {"name": "r²SCAN, with Löwdin's projections of the states", "program": "our DFT code", "known_error": "In our tests on 61 crystals, our DFT code and VASP agreed within 0.05 eV on a centre and 1 point on a share nine times in ten, but another choice of orbitals often changes a share by 10 to 60% of itself, and typically moves a centre by 0.1 eV, or by 0.3 for an early metal's d and 0.7 for a metal's p."}, "notes": ["Our DFT code projects the states on free atoms' orbitals, made orthogonal by Löwdin's method, and our own script averages over energy, so counts and shares are approximate.", "A shell's centre is the mean energy of the middle 80% of its filled states, over all its element's atoms, and its marks are the means around their 10% and 90% points. Its count includes its share of the bonds, so a formally empty shell has one too.", "What a shell has below the lowest energy that is counted, as in the 2s bands of N, O and F, is left out, so its count can be short.", "Energies are from the valence-band top, and states are counted down to −12 eV. A shell may have gaps between its marks, so its centre is a mean and needn't be a level. Weight in a distant band can pull a mark far out, and the centre too.", "The shares of the highest filled and the lowest empty state are means over any states that are degenerate with them. Those within 0.3 eV can differ, since a flatter band nearby can outweigh that state.", "The rest of the states lies in shells that aren't named, such as most elements' outer s, or in no orbital, as between the atoms. Most metals' empty p shells aren't projected on, so their neighbours' counts and shares take in part of that weight.", "The d shell of Tm is wide enough to take in part of the neighbours' states, so its weight in the filled states can be too high.", "These states are calculated without spin–orbit coupling, which would split Se 4p.", "The remaining notes are on the crystal's structure and ground state.", "Tm is calculated as trivalent, with its 4f electrons held in the core, so their moment and levels are left out. Its PAW file is pslibrary's, regenerated with an added f projector that was set by agreement with VASP.", "Tm's empty 4f level may really lie below the conduction band, and narrow the gap.", "The gap in r²SCAN is usually too narrow, unless a real 4f level lies inside it."], "structure": {"cell": {"a": 7.228, "b": 6.831, "c": 8.676}, "sites": [["Tm", "4c", 0.1002, 0.25, 0.0386], ["Se", "4c", 0.2103, 0.25, 0.6335], ["Cl", "4c", 0.4317, 0.25, 0.1861], ["O", "4c", 0.2496, 0.25, 0.8234], ["O", "8d", 0.1391, 0.5715, 0.0694]], "relaxed_in": "r²SCAN", "starting_structure": "a calculated one from the Materials Project"}, "values": {"filled_shells": {"Tm 5d": {"electrons_per_atom": 1.2, "centre_eV": -2.73, "lower_mark_eV": -6.0, "upper_mark_eV": -1.0}, "Se 4p": {"electrons_per_atom": 2.1, "centre_eV": -4.59, "lower_mark_eV": -5.8, "upper_mark_eV": -0.9}, "Cl 3p": {"electrons_per_atom": 5.5, "centre_eV": -1.16, "lower_mark_eV": -2.4, "upper_mark_eV": -0.4}, "O 2p": {"electrons_per_atom": 4.9, "centre_eV": -2.46, "lower_mark_eV": -5.7, "upper_mark_eV": -0.5}}, "shares_within_0.3_eV_of_the_valence_band_top_percent": {"O 2p": 52, "Cl 3p": 28, "Se 4p": 9, "Tm 5d": 2, "the rest": 10}, "shares_within_0.3_eV_of_the_conduction_band_bottom_percent": {"Se 4p": 54, "O 2p": 19, "Tm 5d": 11, "Cl 3p": 1, "the rest": 15}, "shares_of_the_highest_filled_state_percent": {"O 2p": 59, "Cl 3p": 20, "Se 4p": 10, "Tm 5d": 2, "the rest": 9}, "shares_of_the_lowest_empty_state_percent": {"Se 4p": 56, "O 2p": 19, "Tm 5d": 8, "the rest": 17}}, "ground_state": {"method": "r²SCAN", "program": "our DFT code", "energy_above_hull_meV_per_atom": 0, "magnetic_order_without_4f_moments": "none"}, "run_times": {"this_property": ["Our DFT code, r²SCAN single point with density of states (24 atoms, 48 k-points, 448-point k-mesh for the density of states): 45 s on 16 vCPUs (AMD EPYC)."]}}